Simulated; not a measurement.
{"step": "WOBr2* → WOBr* + Br*", "face": "W(110)", "about": "Part of a network of reactions for the thermal atomic layer deposition of W on itself. The slab was cut from the crystal at rev-vdW-DF2's lattice (a = 3.172 Å), and is 6.7 Å thick, with its lowest 50% of atoms held. In rev-vdW-DF2's tests of this slab with Cl, CO and an adatom, a finer k-mesh than the energies' moved an energy of adsorption by up to 0.04 eV (2.1%), a wider cell (where the site was the same) by 0.010 eV (0.5%), and more held layers by 0.02 eV (0.8%), where the percentages are of those energies' mean size.", "method": "Plane-wave PAW DFT in our DFT code. rev-vdW-DF2 made the structures and vibrations, from starts that learned potentials proposed, and r²SCAN+rVV10, optB88-vdW and RPBE are single points on those structures. optB88-vdW is close kin to rev-vdW-DF2, so their agreement shows little, and RPBE has no dispersion, so it binds large fragments too weakly. A star marks what is adsorbed. Each fragment is alone in its cell on a clean face, where a film that grows is crowded and rough. Energies are electronic, with no zero-point energy unless they say so. The slab is W64, with its lowest 32 atoms held, in a cell of 1.14 nm² by 25 Å, with a dipole correction. Its k-mesh is 3×3 for structures and 3×3 for energies, which are extrapolated from a Gaussian smearing of 0.2 eV. Each energy had a search for lower electronic states. rev-vdW-DF2's also tested for a magnet, and the other methods have spin only where it found one. Wavenumbers are with the slab held still, so by the reduced mass the stretch of a bond to one of its atoms is too low, by up to about half where that atom is much the lighter. Reactants and products are each at their lowest found, and apart, from runs that aren't among those timed here. Atoms count as bonded within 1.22 times the sum of their covalent radii plus 0.1 Å, and hollows of different stacking aren't told apart.", "search": "The learned potential PET-MAD began 18 scans and 40 guesses with the bonds half made, and refined the lowest, which it also tried at 24 other places. Another learned potential climbed from 32 copies of the lowest tops. DFT tried 3 of the lowest paths, and a lower one may exist. Moves between sites and conformers are taken to be faster than the step. One calculator jumped between all these structures, which is the likely cause of any warning on its trajectory's energy.", "known_errors": ["Against 15 barriers of small molecules on Ru, Rh, Ir and NiAl, derived from measurements (three are those of functionals that match molecular beams, one of them RPBE), the mean absolute error was 0.41 eV (46% of the mean size) in rev-vdW-DF2, 0.50 (55%) in r²SCAN+rVV10, 0.35 (39%) in optB88-vdW and 0.16 (18%) in RPBE. On average rev-vdW-DF2 put the 7 from the gas 0.56 eV (77%) too low, the 5 splittings on the surface 0.29 eV (31%) too low and the 3 recombinations 0.28 eV (22%) too high. In rev-vdW-DF2, 29 differences between them of over 0.2 eV (0.87 on average) were 58% off, and 86% had the right sign. So rev-vdW-DF2 missed our pass mark (0.2 eV and 25%, with differences under 50% off and 85% right in sign). RPBE met it. Trends between faces are barely tested. No measured case had a halogen, a precursor or a large ligand, or was on Mo or a silicide.", "In all 26 whole reactions that were checked against tabulated enthalpies (of metal halides, carbonyls and RuO₄), all four methods put the way from the gaseous precursor to the film too far uphill, by a mean 1.6 to 1.9 eV a molecule (47% to 57% of the mean size). Their spread doesn't show this error, and how it's shared among the steps is unknown.", "A random 162 steps were searched again on PET-MAD alone, about three times as hard and from another seed. In rev-vdW-DF2 its top was over 0.1 eV lower (about 14% of a typical barrier) in 24, and that much higher in 11. Only 10 of the lower ones were converged saddles that lead to the products, and those were at most 0.5 eV lower.", "As a test of the program alone, VASP made r²SCAN+rVV10 single points on the same structures for 1099 steps of smaller fragments without spin. Its barriers differed from our DFT code's by a mean 0.004 eV (0.6% of their mean size), and by at most 0.03."], "outcome": "The top is a saddle that was converged on DFT's forces, with a negative curvature along its mode. DFT relaxations from its two sides gave the structures before and after it. Those could stop at 0.05 eV/Å, so either may be a shelf and no true minimum. The W–Br distance is already 3.43 Å in the minimum before this saddle, which is past what counts as a bond. ", "reaction_energy_eV": {"rev-vdW-DF2": -1.02, "r²SCAN+rVV10": -1.06, "optB88-vdW": -1.01, "RPBE": -1.18, "range": "0.17 eV, 16% of their mean size (0.05 eV without RPBE)", "signs": "agree"}, "in_rev-vdW-DF2": {"apart": {"WOBr2*": "W to 4 W; Br to 1 W (×2); O to 3 W", "WOBr*": "W to 4 W; Br to 1 W; O to 1 W", "Br*": "Br to 3 W"}, "along_the_path": {"before": {"eV_against_the_top_on_the_structures_mesh": -0.06, "parting_W1–Br3_Å": 3.43, "bonded": "W to 3 W; Br to 3 W; O to 1 W"}, "top": {"eV_against_the_top_on_the_structures_mesh": 0.0, "parting_W1–Br3_Å": 3.6, "bonded": "W to 4 W; Br to 3 W; O to 1 W"}, "after": {"eV_against_the_top_on_the_structures_mesh": -0.36, "parting_W1–Br3_Å": 4.37, "bonded": "W to 3 W; Br to 3 W; O to 1 W"}}, "at_the_top": {"bonds_to_the_slab_Å": {"W1–W(s)": [2.5, 2.79, 2.86, 3.12], "Br3–W(s)": [2.59, 2.7, 2.79], "O4–W(s)": [2.0]}, "own_bonds_Å": {"W1–Br2": 2.42, "W1–O4": 1.84}, "bader_charge_e": -1.12, "bader_charges_e": {"W1": 0.83, "Br2": -0.48, "Br3": -0.46, "O4": -1.0}, "work_function_eV": {"clean": 5.02, "with_it": 5.01}, "d_band_centre_of_the_bonded_atoms_when_clean_eV": 0.0, "largest_move_of_a_slab_atom_Å": 0.18, "wavenumbers_cm-1": "23i 40 55 78 86 109 149 164 181 257 451 688", "structure_Å": "W1 0.00 0.00 2.10; Br2 -0.65 -1.40 3.97; Br3 3.60 -0.04 2.12; O4 0.87 1.62 2.13; W(s) -0.85 -1.01 -0.03; W(s) -1.76 1.56 0.05; W(s) 1.85 -0.99 0.16; W(s) 1.00 1.70 0.13; W(s) 4.73 -1.04 0.02; W(s) 3.75 1.65 0.02"}}, "notes": ["In rev-vdW-DF2, r²SCAN+rVV10, optB88-vdW, RPBE the top lies below the reactants or the products, so the barrier is only the rise to the higher of those."], "run_times": ["a search for a fragment's poses with the learned potential PET-MAD (68 atoms): 418 s on 16 vCPUs (Intel Xeon).", "a search for a step's saddles with the learned potential PET-MAD (68 atoms): 912 s on 16 vCPUs (Intel Xeon).", "rev-vdW-DF2 search for a saddle and its ends in our DFT code, with the learned potential PET-MAD choosing the steps, 6 runs (68 atoms): 1,439 to 3,263 s each on 16 vCPUs (Intel Xeon).", "rev-vdW-DF2 relaxation of a slab in our DFT code (64 atoms): 78 s on 16 vCPUs (Intel Xeon).", "rev-vdW-DF2 single point on a slab in our DFT code, with a search for lower electronic states, 3 runs (64 to 68 atoms): 122 to 714 s each on 16 vCPUs (AMD EPYC, Intel Xeon).", "r²SCAN+rVV10 single point on a slab in our DFT code, with a search for lower electronic states, 2 runs (64 to 68 atoms): 151 to 434 s each on 16 vCPUs (AMD EPYC, Intel Xeon).", "optB88-vdW single point on a slab in our DFT code, with a search for lower electronic states, 2 runs (64 to 68 atoms): 45 to 74 s each on 16 vCPUs (AMD EPYC).", "RPBE single point on a slab in our DFT code, with a search for lower electronic states, 2 runs (64 to 68 atoms): 29 to 80 s each on 16 vCPUs (AMD EPYC).", "searches for saddles and their ends with a learned potential, and not DFT (68 atoms): 17 s on one shared H100.", "rev-vdW-DF2 force constants of an adsorbate by finite differences in our DFT code (68 atoms): 800 s on 16 vCPUs (Intel Xeon)."]}